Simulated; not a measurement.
{"series": "XPS lines: Interstitials at interface 1, in a stack of monoclinic HfO₂(010) between TiN(001) electrodes, by the element", "what_changes": "the element. The atom with the hole differs too, as each member says", "about": "These values are gathered from the members' own records, and the series may have further members that aren't given here. A pair of members is compared in the methods that have both. The methods disagree on it if two put it in opposite orders, each by more than any stated margin, and it's otherwise too close to tell if one is within that margin. Signs are counted likewise. A percentage is null where the mean size is within the margin. Agreement between methods doesn't show that they're right.", "quantities": [{"quantity": "the change that the defect makes in an atom's Hf 4f binding energy, in eV", "methods_and_checks": ["XPS binding energies by ΔSCF in VASP 6.6.1, with plane waves to 420 eV and PAW potentials, in the meta-GGA r²SCAN, the meta-GGA LAK and the GGA PBEsol, each self-consistent. A binding energy is the total energy with one core electron taken from one atom, less the ground state's, with the atoms held. The valence electrons relax about the hole. The hole is spherical and has no spin, and the other core electrons are frozen, so there are no multiplets, spin–orbit splittings, satellites or widths. The structures were relaxed beforehand in our DFT code's r²SCAN. The runs have the one k-point (¼, ¼, 0), 0.2 eV of Gaussian smearing and no spin. The electron goes to the Fermi level, so the cell stays neutral. The hole's periodic images are removed by this study's own model of a Gaussian charge between grounded plates, with the oxide's calculated optical permittivity. The metal's electrons screen the hole, partly on its own atom, whose gain is counted in the bands within about 1 eV of the Fermi level. Holes are made only in the metal and within about 5.5 Å of it, since in so small a cell a further one and its images can pull the oxide's conduction band down to the Fermi level. The defect has the lowest form that a search found near its site, from starts that were built by rule or proposed by learned potentials. It's named as it was built, and its bonds show what it became. Only a few of the added and near atoms have a hole. Most near ones were picked for a bond to an added atom or for the largest change of their potential in our DFT code, so they aren't typical. The Fermi level sets its charge. Its own images are removed by that model too, with the static permittivity and a charge that is fitted to the far atoms' levels. Each binding energy is calculated as a difference from the same line in a gas. A shift uses no measured value. Against measurements, this study's HSE06 values (r²SCAN's at metals) were off on average by 0.32 eV (28.4%) in 55 shifts of atoms at interfaces or defects (with the right sign in 50 of the 51 of 0.3 eV or more), 0.33 eV (12.1%) in 16 shifts between layers (with the right sign in 16 of the 16 of 0.3 eV or more) and 0.42 eV (42% of a typical shift of 1 eV) in 38 lines counted from another element's or from a metal's Fermi level. Our marks are 25% with nine right signs in ten for each of the first two groups, and 0.5 eV for the third. By those, the first misses. Without GeO₂'s values, whose miss led us to change Ge's PAW file, the first group was 0.29 eV (26.6%) off, and the first misses. 49 more measured values have no calculated one. A measured peak's assignment to a bonding is itself often inferred, and some were measured on another shell, as Ga's and Ge's 3d. As a test of the frozen core, HSE06's shifts between gas molecules were set against all-electron ΔSCF in PySCF: Hf 4f was, on average over 3 shifts, 0.29 eV (21%) too large. Each value is one atom's, in one small model, and atoms of one bonding differ by a few tenths of an eV in a glass. The core is frozen but for the hole."], "members": [{"member": "interstitial C, 2.1 Å into the monoclinic HfO₂(010) from the electrode's outer plane at interface 1: Hf133, bonded to the added C, with bonds to four O, one C and one N", "note": "With the defect, O143 lies 2.4 Å from its own site in the clean stack; the added C289 has taken the site of O143; 14 bonds beyond the defect's own atoms have formed or broken, so the changes include a rearrangement of the stack. In r²SCAN, LAK and PBEsol the hole on Hf133 in the clean stack takes much of an electron from the metal, so its line is a well-screened state's, up to about 1 eV under the poorly screened one.", "r²SCAN": -0.4, "LAK": -0.41, "PBEsol": -0.39}, {"member": "interstitial F, 2.0 Å into the monoclinic HfO₂(010) from the electrode's outer plane at interface 1: Hf131, bonded to the added F, with bonds to four O and one F", "note": "With the defect, Hf131 lies 2.0 Å from its own site in the clean stack; the added F289 has taken the site of O139, which has moved by 2.3 Å; 14 bonds beyond the defect's own atoms have formed or broken, so the changes include a rearrangement of the stack. In r²SCAN, LAK and PBEsol the hole on Hf131 with the defect takes much of an electron from the metal, so its line is a well-screened state's, up to about 1 eV under the poorly screened one. In r²SCAN, LAK and PBEsol the hole on Hf131 in the clean stack takes much of an electron from the metal, so its line is a well-screened state's, up to about 1 eV under the poorly screened one.", "r²SCAN": 1.06, "LAK": 1.0, "PBEsol": 1.05}, {"member": "interstitial H, 1.7 Å into the monoclinic HfO₂(010) from the electrode's outer plane at interface 1: Hf131, bonded to the added H, with bonds to five O, one H and one N", "note": "With the defect, Hf131 lies 2.6 Å from its own site in the clean stack; O143 lies 1.6 Å from its own site in the clean stack; 13 bonds beyond the defect's own atoms have formed or broken, so the changes include a rearrangement of the stack. In r²SCAN, LAK and PBEsol the hole on Hf131 with the defect takes much of an electron from the metal, so its line is a well-screened state's, up to about 1 eV under the poorly screened one. In r²SCAN, LAK and PBEsol the hole on Hf131 in the clean stack takes much of an electron from the metal, so its line is a well-screened state's, up to about 1 eV under the poorly screened one.", "r²SCAN": 0.63, "LAK": 0.62, "PBEsol": 0.6}, {"member": "interstitial N, 2.1 Å into the monoclinic HfO₂(010) from the electrode's outer plane at interface 1: Hf133, bonded to the added N, with bonds to five O and two N", "note": "With the defect, O121 lies 2.5 Å from its own site in the clean stack; the added N289 has taken the site of O121; 12 bonds beyond the defect's own atoms have formed or broken, so the changes include a rearrangement of the stack. In r²SCAN, LAK and PBEsol the hole on Hf133 with the defect takes much of an electron from the metal, so its line is a well-screened state's, up to about 1 eV under the poorly screened one. In r²SCAN, LAK and PBEsol the hole on Hf133 in the clean stack takes much of an electron from the metal, so its line is a well-screened state's, up to about 1 eV under the poorly screened one.", "r²SCAN": 0.14, "LAK": 0.15, "PBEsol": 0.08}, {"member": "interstitial O, 2.1 Å into the monoclinic HfO₂(010) from the electrode's outer plane at interface 1: Hf135, bonded to the added O, with bonds to six O and one N", "note": "With the defect, O139 lies 2.7 Å from its own site in the clean stack; the added O289 has taken the site of O139; 13 bonds beyond the defect's own atoms have formed or broken, so the changes include a rearrangement of the stack. In r²SCAN, LAK and PBEsol the hole on Hf135 with the defect takes much of an electron from the metal, so its line is a well-screened state's, up to about 1 eV under the poorly screened one. In r²SCAN, LAK and PBEsol the hole on Hf135 in the clean stack takes much of an electron from the metal, so its line is a well-screened state's, up to about 1 eV under the poorly screened one.", "r²SCAN": 0.14, "LAK": 0.12, "PBEsol": 0.12}], "agreement": {"margin": 0.1, "all methods": {"on_each_member's_sign": {"agree": 4, "disagree": 0, "too_close_to_tell": 1}, "on_each_pair's_order": {"agree": 9, "disagree": 0, "too_close_to_tell": 1}}, "LAK against r²SCAN": {"on_each_member's_sign": {"agree": 5, "disagree": 0}, "on_each_pair's_order": {"agree": 9, "disagree": 0, "too_close_to_tell": 1}, "mean_difference": -0.018, "mean_absolute_difference_as_percent_of_the_mean_size": 4.6, "mean_absolute_difference_in_changes_between_members_as_percent_of_their_mean_size": 4.4}, "PBEsol against r²SCAN": {"on_each_member's_sign": {"agree": 4, "disagree": 0, "too_close_to_tell": 1}, "on_each_pair's_order": {"agree": 9, "disagree": 0, "too_close_to_tell": 1}, "mean_difference": -0.022, "mean_absolute_difference_as_percent_of_the_mean_size": 5.5, "mean_absolute_difference_in_changes_between_members_as_percent_of_their_mean_size": 4.7}}}, {"quantity": "the change that the defect makes in an atom's O 1s binding energy, in eV", "methods_and_checks": ["XPS binding energies by ΔSCF in VASP 6.6.1, with plane waves to 420 eV and PAW potentials, in the meta-GGA r²SCAN, the meta-GGA LAK and the GGA PBEsol, each self-consistent. A binding energy is the total energy with one core electron taken from one atom, less the ground state's, with the atoms held. The valence electrons relax about the hole. The hole is spherical and has no spin, and the other core electrons are frozen, so there are no multiplets, spin–orbit splittings, satellites or widths. The structures were relaxed beforehand in our DFT code's r²SCAN. The runs have the one k-point (¼, ¼, 0), 0.2 eV of Gaussian smearing and no spin. The electron goes to the Fermi level, so the cell stays neutral. The hole's periodic images are removed by this study's own model of a Gaussian charge between grounded plates, with the oxide's calculated optical permittivity. The metal's electrons screen the hole, partly on its own atom, whose gain is counted in the bands within about 1 eV of the Fermi level. Holes are made only in the metal and within about 5.5 Å of it, since in so small a cell a further one and its images can pull the oxide's conduction band down to the Fermi level. The defect has the lowest form that a search found near its site, from starts that were built by rule or proposed by learned potentials. It's named as it was built, and its bonds show what it became. Only a few of the added and near atoms have a hole. Most near ones were picked for a bond to an added atom or for the largest change of their potential in our DFT code, so they aren't typical. The Fermi level sets its charge. Its own images are removed by that model too, with the static permittivity and a charge that is fitted to the far atoms' levels. Each binding energy is calculated as a difference from the same line in a gas, and put on an absolute scale by the measured O 1s at 539.9 eV in H₂O (as given in Huang, J. Chem. Theory Comput., 20, 7990, 2024). A shift uses no measured value. Against measurements, this study's HSE06 values (r²SCAN's at metals) were off on average by 0.32 eV (28.4%) in 55 shifts of atoms at interfaces or defects (with the right sign in 50 of the 51 of 0.3 eV or more), 0.33 eV (12.1%) in 16 shifts between layers (with the right sign in 16 of the 16 of 0.3 eV or more) and 0.42 eV (42% of a typical shift of 1 eV) in 38 lines counted from another element's or from a metal's Fermi level. Our marks are 25% with nine right signs in ten for each of the first two groups, and 0.5 eV for the third. By those, the first misses. Without GeO₂'s values, whose miss led us to change Ge's PAW file, the first group was 0.29 eV (26.6%) off, and the first misses. 49 more measured values have no calculated one. A measured peak's assignment to a bonding is itself often inferred, and some were measured on another shell, as Ga's and Ge's 3d. Of the shifts in the first two groups, O's 12 were 0.50 eV (32.1%) off. As a test of the frozen core, HSE06's shifts between gas molecules were set against all-electron ΔSCF in PySCF: O 1s was, on average over 15 shifts, 0.02 eV (1%) off. Each value is one atom's, in one small model, and atoms of one bonding differ by a few tenths of an eV in a glass. The core is frozen but for the hole."], "members": [{"member": "interstitial C, 2.1 Å into the monoclinic HfO₂(010) from the electrode's outer plane at interface 1: O143, 2.7 Å from the defect's centre, with bonds to three Hf", "note": "With the defect, O143 lies 2.4 Å from its own site in the clean stack; the added C289 has taken the site of O143; 14 bonds beyond the defect's own atoms have formed or broken, so the changes include a rearrangement of the stack.", "r²SCAN": -1.19, "LAK": -1.23, "PBEsol": -1.07}, {"member": "interstitial F, 2.0 Å into the monoclinic HfO₂(010) from the electrode's outer plane at interface 1: O127, 3.0 Å from the defect's centre, with bonds to two Hf and one Ti", "note": "With the defect, Hf131 lies 2.0 Å from its own site in the clean stack; the added F289 has taken the site of O139, which has moved by 2.3 Å; 14 bonds beyond the defect's own atoms have formed or broken, so the changes include a rearrangement of the stack.", "r²SCAN": -0.76, "LAK": -0.75, "PBEsol": -0.74}, {"member": "interstitial H, 1.7 Å into the monoclinic HfO₂(010) from the electrode's outer plane at interface 1: O143, 2.1 Å from the defect's centre, with bonds to four Hf", "note": "With the defect, Hf131 lies 2.6 Å from its own site in the clean stack; O143 lies 1.6 Å from its own site in the clean stack; 13 bonds beyond the defect's own atoms have formed or broken, so the changes include a rearrangement of the stack.", "r²SCAN": -0.93, "LAK": -0.96, "PBEsol": -0.82}, {"member": "interstitial N, 2.1 Å into the monoclinic HfO₂(010) from the electrode's outer plane at interface 1: O121, 2.6 Å from the defect's centre, with bonds to three Hf", "note": "With the defect, O121 lies 2.5 Å from its own site in the clean stack; the added N289 has taken the site of O121; 12 bonds beyond the defect's own atoms have formed or broken, so the changes include a rearrangement of the stack.", "r²SCAN": -0.99, "LAK": -0.99, "PBEsol": -0.93}, {"member": "interstitial O, 2.1 Å into the monoclinic HfO₂(010) from the electrode's outer plane at interface 1: O139, 2.7 Å from the defect's centre, with bonds to two Hf", "note": "With the defect, O139 lies 2.7 Å from its own site in the clean stack; the added O289 has taken the site of O139; 13 bonds beyond the defect's own atoms have formed or broken, so the changes include a rearrangement of the stack.", "r²SCAN": -0.7, "LAK": -0.7, "PBEsol": -0.7}], "agreement": {"margin": 0.1, "all methods": {"on_each_member's_sign": {"agree": 5, "disagree": 0}, "on_each_pair's_order": {"agree": 7, "disagree": 0, "too_close_to_tell": 3}}, "LAK against r²SCAN": {"on_each_member's_sign": {"agree": 5, "disagree": 0}, "on_each_pair's_order": {"agree": 8, "disagree": 0, "too_close_to_tell": 2}, "mean_difference": -0.012, "mean_absolute_difference_as_percent_of_the_mean_size": 1.8, "mean_absolute_difference_in_changes_between_members_as_percent_of_their_mean_size": 10.7}, "PBEsol against r²SCAN": {"on_each_member's_sign": {"agree": 5, "disagree": 0}, "on_each_pair's_order": {"agree": 7, "disagree": 0, "too_close_to_tell": 3}, "mean_difference": 0.062, "mean_absolute_difference_as_percent_of_the_mean_size": 6.8, "mean_absolute_difference_in_changes_between_members_as_percent_of_their_mean_size": 27.3}}}, {"quantity": "the change that the defect makes in an atom's Ti 2p binding energy, in eV", "methods_and_checks": ["XPS binding energies by ΔSCF in VASP 6.6.1, with plane waves to 420 eV and PAW potentials, in the meta-GGA r²SCAN, the meta-GGA LAK and the GGA PBEsol, each self-consistent. A binding energy is the total energy with one core electron taken from one atom, less the ground state's, with the atoms held. The valence electrons relax about the hole. The hole is spherical and has no spin, and the other core electrons are frozen, so there are no multiplets, spin–orbit splittings, satellites or widths. The structures were relaxed beforehand in our DFT code's r²SCAN. The runs have the one k-point (¼, ¼, 0), 0.2 eV of Gaussian smearing and no spin. The electron goes to the Fermi level, so the cell stays neutral. The hole's periodic images are removed by this study's own model of a Gaussian charge between grounded plates, with the oxide's calculated optical permittivity. The metal's electrons screen the hole, partly on its own atom, whose gain is counted in the bands within about 1 eV of the Fermi level. Holes are made only in the metal and within about 5.5 Å of it, since in so small a cell a further one and its images can pull the oxide's conduction band down to the Fermi level. The defect has the lowest form that a search found near its site, from starts that were built by rule or proposed by learned potentials. It's named as it was built, and its bonds show what it became. Only a few of the added and near atoms have a hole. Most near ones were picked for a bond to an added atom or for the largest change of their potential in our DFT code, so they aren't typical. The Fermi level sets its charge. Its own images are removed by that model too, with the static permittivity and a charge that is fitted to the far atoms' levels. Each binding energy is calculated as a difference from the same line in a gas, and put on an absolute scale by the measured Ti 2p₃/₂ at 465.4 eV in TiCl₄ (as given in Kahk, Faraday Discuss., 236, 364, 2022). A shift uses no measured value. Against measurements, this study's HSE06 values (r²SCAN's at metals) were off on average by 0.32 eV (28.4%) in 55 shifts of atoms at interfaces or defects (with the right sign in 50 of the 51 of 0.3 eV or more), 0.33 eV (12.1%) in 16 shifts between layers (with the right sign in 16 of the 16 of 0.3 eV or more) and 0.42 eV (42% of a typical shift of 1 eV) in 38 lines counted from another element's or from a metal's Fermi level. Our marks are 25% with nine right signs in ten for each of the first two groups, and 0.5 eV for the third. By those, the first misses. Without GeO₂'s values, whose miss led us to change Ge's PAW file, the first group was 0.29 eV (26.6%) off, and the first misses. 49 more measured values have no calculated one. A measured peak's assignment to a bonding is itself often inferred, and some were measured on another shell, as Ga's and Ge's 3d. As a test of the frozen core, HSE06's shifts between gas molecules were set against all-electron ΔSCF in PySCF: Ti 2p was, in one shift, 0.29 eV (7%) too large. Each value is one atom's, in one small model, and atoms of one bonding differ by a few tenths of an eV in a glass. The core is frozen but for the hole."], "members": [{"member": "interstitial C, 2.1 Å into the monoclinic HfO₂(010) from the electrode's outer plane at interface 1: Ti103, bonded to the added C, with bonds to five N and one C", "note": "With the defect, O143 lies 2.4 Å from its own site in the clean stack; the added C289 has taken the site of O143; 14 bonds beyond the defect's own atoms have formed or broken, so the changes include a rearrangement of the stack.", "r²SCAN": 0.34, "LAK": 0.39, "PBEsol": 0.23}, {"member": "interstitial F, 2.0 Å into the monoclinic HfO₂(010) from the electrode's outer plane at interface 1: Ti120, bonded to the added F, with bonds to five N and one F", "note": "With the defect, Hf131 lies 2.0 Å from its own site in the clean stack; the added F289 has taken the site of O139, which has moved by 2.3 Å; 14 bonds beyond the defect's own atoms have formed or broken, so the changes include a rearrangement of the stack.", "r²SCAN": -0.07, "LAK": -0.07, "PBEsol": -0.06}, {"member": "interstitial H, 1.7 Å into the monoclinic HfO₂(010) from the electrode's outer plane at interface 1: Ti103, bonded to the added H, with bonds to five N and one H", "note": "With the defect, Hf131 lies 2.6 Å from its own site in the clean stack; O143 lies 1.6 Å from its own site in the clean stack; 13 bonds beyond the defect's own atoms have formed or broken, so the changes include a rearrangement of the stack.", "r²SCAN": -0.15, "LAK": -0.15, "PBEsol": -0.16}, {"member": "interstitial N, 2.1 Å into the monoclinic HfO₂(010) from the electrode's outer plane at interface 1: Ti111, bonded to the added N, with bonds to six N", "note": "With the defect, O121 lies 2.5 Å from its own site in the clean stack; the added N289 has taken the site of O121; 12 bonds beyond the defect's own atoms have formed or broken, so the changes include a rearrangement of the stack.", "r²SCAN": 0.29, "LAK": 0.33, "PBEsol": 0.22}, {"member": "interstitial O, 2.1 Å into the monoclinic HfO₂(010) from the electrode's outer plane at interface 1: Ti120, bonded to the added O, with bonds to five N and one O", "note": "With the defect, O139 lies 2.7 Å from its own site in the clean stack; the added O289 has taken the site of O139; 13 bonds beyond the defect's own atoms have formed or broken, so the changes include a rearrangement of the stack.", "r²SCAN": 0.22, "LAK": 0.23, "PBEsol": 0.19}], "agreement": {"margin": 0.1, "all methods": {"on_each_member's_sign": {"agree": 4, "disagree": 0, "too_close_to_tell": 1}, "on_each_pair's_order": {"agree": 6, "disagree": 0, "too_close_to_tell": 4}}, "LAK against r²SCAN": {"on_each_member's_sign": {"agree": 4, "disagree": 0, "too_close_to_tell": 1}, "on_each_pair's_order": {"agree": 7, "disagree": 0, "too_close_to_tell": 3}, "mean_difference": 0.02, "mean_absolute_difference_as_percent_of_the_mean_size": 9.3, "mean_absolute_difference_in_changes_between_members_as_percent_of_their_mean_size": 10.4}, "PBEsol against r²SCAN": {"on_each_member's_sign": {"agree": 4, "disagree": 0, "too_close_to_tell": 1}, "on_each_pair's_order": {"agree": 6, "disagree": 0, "too_close_to_tell": 4}, "mean_difference": -0.042, "mean_absolute_difference_as_percent_of_the_mean_size": 21.5, "mean_absolute_difference_in_changes_between_members_as_percent_of_their_mean_size": 22.4}}}]}